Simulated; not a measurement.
{"formula": "YMg6Ag4", "space_group": "P-6m2", "property": "Bader charges", "method": {"name": "r²SCAN, with Bader's analysis of the density", "program": "our DFT code", "known_error": "In our tests on over 100 crystals, our DFT code's and VASP's mean charges of an element differed by 0.01 e in the median, and by about 0.3 e at most, in perchlorates, where our DFT code's match a calculation with all the electrons."}, "notes": ["Sites are numbered by element in the order of the structure's list, and are given only where an element's atoms differ by 0.05 e or more.", "A Bader charge is not an oxidation state: in a salt it's usually smaller, and in an alloy it also counts how the atoms share the space.", "Our own script averages the atoms' charges, and gives any maximum of the density on a bond between two like atoms of a non-metal or metalloid to those atoms.", "Electrons between the atoms, as in an electride, count as an atom's unless the density has a maximum there."], "caution": "The crystal's structure or ground state is in some doubt; see the notes after the results.", "structure": {"cell": {"a": 7.866, "c": 4.284}, "sites": [["Y", "1a", 0, 0, 0], ["Mg", "3j", 0.5333, 0.4667, 0], ["Mg", "3k", 0.1986, 0.8014, 0.5], ["Ag", "1c", "1/3", "2/3", 0], ["Ag", "3k", 0.7995, 0.2005, 0.5]], "relaxed_in": "r²SCAN", "starting_structure": "a calculated one from the Alexandria database"}, "values": {"mean_charges_e": {"Y": 1.59, "Mg": 1.41, "Ag": -2.52}, "charges_of_unlike_sites_e": {"Mg1": 1.44, "Mg2": 1.38, "Ag1": -3.14, "Ag2": -2.31}, "mean_basin_volumes_Å3": {"Y": 20.6, "Mg": 7.8, "Ag": 40.5}}, "ground_state": {"method": "r²SCAN", "program": "our DFT code", "energy_above_hull_meV_per_atom": 49, "magnetic_order": "none"}, "notes_on_the_results": {"notes": ["The remaining notes are on the crystal's structure and ground state.", "The crystal's relaxation moved far from the starting structure."]}, "run_times": {"this_property": ["Our DFT code, r²SCAN single point with Bader charges (11 atoms, 432 k-points): 68 s on 4 vCPUs (Intel Xeon)."]}}